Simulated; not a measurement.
{"material": "amorphous Ti₉₁Ta₉ oxide", "nominal_atomic_percent": {"O": 67.16, "Ta": 2.96, "Ti": 29.89}, "how_its_cells_were_made": "The learned potential PET-MAD-S 1.6 cooled 6 melts of about 99 atoms (starting temperature 2800 to 3200 K) at 62 to 70 K/ps, with its pressure corrected to DFT's, to 45% of their starting temperature, and then to 300 K in a few ps. VASP, in r²SCAN+rVV10 without spin, then relaxed each glass's atoms and volume at 0 K. Springs kept the hot anions from pairing. So fast a quench leaves more disorder than a real glass has, and the composition may really crystallise or unmix.", "cell": "Number 6 of 6. One cell's values scatter about the glass's.", "atoms_in_the_cell": {"O": 68, "Ta": 4, "Ti": 29}, "structure": {"method": "A learned potential's quench, last relaxed in r²SCAN+rVV10 by our DFT code.", "cubic_cell_side_angstrom": 10.59, "positions_angstrom": {"O": [[4.17, 1.96, 3.95], [6.18, 6.26, 6.79], [8.43, 7.75, 7.34], [5.96, 8.7, 7.86], [1.77, 8.02, 10.19], [3.68, 2.78, 7.13], [9.74, 7.67, 4.87], [8.54, 0.56, 10.53], [10.49, 0.72, 6.08], [3.65, 1.97, 1.27], [5.11, 7.22, 3.72], [4.96, 0.08, 6.32], [9.83, 2.48, 4.37], [7.76, 8.43, 9.91], [0.05, 9.43, 8.42], [2.97, 6.9, 8.54], [1.26, 1.02, 3.08], [10.0, 3.9, 9.6], [1.84, 9.08, 4.62], [2.63, 3.53, 9.81], [7.89, 0.39, 5.57], [10.44, 6.64, 8.57], [2.08, 1.29, 8.72], [1.83, 3.21, 4.92], [0.51, 2.01, 0.24], [5.09, 10.43, 1.41], [7.4, 6.19, 3.22], [7.91, 0.08, 7.99], [3.47, 5.33, 6.44], [5.53, 7.53, 0.89], [1.02, 7.14, 6.46], [6.78, 5.21, 1.09], [4.74, 1.34, 9.38], [3.29, 8.31, 1.62], [1.3, 3.89, 7.52], [1.85, 3.73, 1.96], [0.86, 7.53, 2.48], [10.17, 1.55, 8.38], [6.92, 8.63, 5.27], [2.28, 9.29, 7.38], [7.59, 3.04, 9.96], [5.95, 2.6, 5.86], [8.29, 3.11, 6.74], [2.17, 10.56, 0.78], [8.94, 6.71, 0.84], [9.16, 0.15, 3.26], [9.02, 2.59, 1.7], [5.83, 3.97, 8.09], [7.05, 8.71, 2.53], [4.48, 4.44, 2.51], [2.38, 0.76, 5.89], [4.27, 9.78, 3.91], [5.81, 4.94, 4.76], [10.05, 4.98, 3.09], [7.89, 5.72, 9.18], [8.17, 5.57, 5.63], [4.94, 3.91, 10.41], [0.57, 5.65, 0.58], [10.23, 9.25, 0.48], [10.46, 5.0, 5.87], [5.27, 6.53, 9.17], [3.13, 5.89, 0.73], [1.76, 5.87, 4.19], [4.07, 7.95, 6.06], [6.38, 2.67, 2.1], [4.07, 9.22, 9.77], [7.68, 3.52, 3.98], [6.7, 0.65, 3.39]], "Ta": [[1.14, 0.25, 7.55], [6.3, 4.49, 2.86], [3.86, 7.38, 10.33], [4.91, 8.65, 2.52]], "Ti": [[9.78, 5.72, 10.01], [6.72, 4.13, 6.4], [6.49, 6.74, 4.88], [1.81, 4.75, 5.89], [3.48, 4.14, 0.98], [3.36, 9.52, 5.55], [1.74, 1.76, 1.51], [1.26, 8.84, 1.1], [9.17, 2.26, 10.52], [0.99, 2.98, 8.99], [7.37, 7.06, 1.48], [0.95, 7.56, 4.39], [1.33, 7.82, 8.23], [6.65, 9.89, 6.72], [6.62, 4.49, 9.8], [9.07, 9.69, 9.68], [7.08, 7.39, 8.52], [8.3, 1.87, 3.14], [4.36, 1.79, 5.79], [5.1, 1.43, 2.54], [7.76, 9.85, 3.89], [1.01, 5.45, 2.31], [4.36, 6.62, 7.26], [4.21, 2.96, 8.85], [0.96, 1.65, 4.72], [9.33, 4.3, 4.6], [3.93, 0.21, 10.57], [9.64, 6.71, 6.43], [8.81, 1.35, 6.92]]}}, "density": {"method": "The volume that VASP's r²SCAN+rVV10 gave after the learned potential's quench.", "known_error": "It was 4% from the measured density (root mean square) in 45 oxide glasses and dense films.", "g_per_cm3": 4.47}, "thermal_conductivity": {"method": "Calculated by the harmonic theory of Allen and Feldman, in r²SCAN+rVV10 without spin, by our plane-wave PAW DFT code. That relaxed the cell's atoms again at its volume, to 0.003 eV/Å, and found its force constants by perturbation theory, at 500 eV and Γ. They were interpolated to 4×4×4 wavevectors, with the long-ranged forces of the Born charges. A mode's diffusivity sums its couplings to the others by the heat flux, and we gave that sum's delta function a Gaussian's standard deviation of 1.2 meV, which is four spacings of the lower half of the modes. The modes have Bose–Einstein statistics, and the structure is frozen at every temperature. Anharmonicity, the long free paths of sound waves, any electrons' heat and a film's interfaces are left out.", "known_error": "It usually reads low, and it failed its check on films. For about 55 bulk oxide glasses at room temperature, it gave a median 0.8 of the measured value, and 0.65 to 1.1 for eight in ten. About a quarter of those were measured as diffusivities, which we multiplied by our own heat capacities. For 19 oxide and nitride films the median was 0.8 too, but that range was 0.5 to 1.6, and it predicted the changes between one laboratory's films no better than assuming none. In–Zn and In–Ga–Zn oxides read 0.45 to 0.75, and no oxide of Hf or Zr could be checked. Other temperatures are nearly unchecked, and the cold values can be much lower still, as Si₃N₄'s was at 100 K.", "at_300_k_w_per_m_k": 1.03, "along_x_y_and_z_at_300_k_w_per_m_k": [1.03, 1.08, 0.998], "by_temperature_w_per_m_k": {"100 K": 0.459, "150 K": 0.674, "200 K": 0.833, "250 K": 0.949, "300 K": 1.03, "400 K": 1.15, "500 K": 1.21, "600 K": 1.25}}, "dielectric_response": {"method": "Perturbation theory in r²SCAN+rVV10 by our DFT code, on a shifted 2×2×2 mesh, with the ions' part from the harmonic modes at Γ. One soft mode can dominate that part in a cell.", "known_error": "These weren't themselves checked against measurements. In 356 oxide cells both constants were a median 2% above those of a method in VASP, whose static constant erred by about 25% against measured oxides. That one was 1.6 to 1.8 times too high for five of nine films with much La or Zr, and only 0.4 to 0.6 of the four highest measured constants, those of Nb₂O₅, SrTa₂O₆, LaLuO₃ and a bismuth borate.", "electronic_dielectric_constant": 5.36, "static_dielectric_constant": 30.0, "mean_born_charges_e": {"O": -2.65, "Ta": 6.03, "Ti": 5.39}}, "run_times": ["r²SCAN+rVV10 relaxation, perturbation theory with a field and Allen–Feldman sums in our DFT code (101 atoms): 699 s on 16 vCPUs (AMD EPYC)."]}